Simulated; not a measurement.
{"formula": "Bi6O7Cl3F", "space_group": "Pnma", "property": "spin–orbit splittings at the band edges", "method": {"name": "r²SCAN with spin–orbit coupling", "program": "dft", "known_error": "In our tests on 11 semiconductors with no atom heavier than tellurium, r²SCAN's split-off energies were typically 5% under the measured ones (in Carrier and Wei, arXiv:cond-mat/0403409), while its gaps are usually too narrow, and its spin splittings have had only one test against measurement (Sakano et al., arXiv:1205.3005)."}, "notes": ["The bands, and so the gap, were made self-consistent with spin–orbit coupling, with no atom moved.", "The crystal has an inversion, which with time reversal keeps every level twofold, so no band's spins are split.", "Coordinates of k are in the reciprocal axes of the conventional cell.", "The remaining notes are on the crystal's structure and ground state.", "With spin–orbit coupling a gap in r²SCAN is usually too narrow, so it needn't be nearer the real one than the gap without."], "caution": "The crystal's structure or ground state is in some doubt; see the notes after the results.", "values": {"r²SCAN_gap_without_the_coupling_eV": 3.31, "r²SCAN_gap_with_the_coupling_eV": 2.81, "valence_top_at": "near k = (0, 0.42, 0)", "conduction_bottom_at": "Γ", "valence_spin_splitting_meV": 0, "valence_spin_splitting_coefficient_α_eV_Å": 0, "conduction_spin_splitting_meV": 0, "conduction_spin_splitting_coefficient_α_eV_Å": 0}, "structure": {"cell": {"a": 20.446, "b": 3.83, "c": 15.466}, "sites": [["Bi", "4c", 0.0557, 0.25, 0.0621], ["Bi", "4c", 0.0788, 0.25, 0.7716], ["Bi", "4c", 0.0985, 0.25, 0.3429], ["Bi", "4c", 0.2581, 0.25, 0.9109], ["Bi", "4c", 0.2701, 0.25, 0.213], ["Bi", "4c", 0.4374, 0.25, 0.0618], ["O", "4c", 0.0308, 0.25, 0.6487], ["O", "4c", 0.0426, 0.25, 0.464], ["O", "4c", 0.2133, 0.25, 0.344], ["O", "4c", 0.2055, 0.25, 0.7822], ["O", "4c", 0.367, 0.25, 0.9026], ["O", "4c", 0.3775, 0.25, 0.2153], ["O", "4c", 0.5003, 0.25, 0.5605], ["Cl", "4c", 0.1945, 0.25, 0.5614], ["Cl", "4c", 0.357, 0.25, 0.6859], ["Cl", "4c", 0.3626, 0.25, 0.4414], ["F", "4c", 0.0033, 0.25, 0.1961]], "relaxed_in": "r²SCAN", "starting_structure": "a measured one from the Crystallography Open Database"}, "ground_state": {"method": "r²SCAN", "program": "dft", "energy_above_hull_meV_per_atom": 0, "magnetic_order": "none"}, "notes_on_the_results": {"notes": ["Without the coupling, neither edge is a threefold level that lies clear of the other bands, so no split-off energy is given.", "The remaining notes are on the crystal's structure and ground state.", "The ground state's band edges weren't searched for again with spin–orbit coupling, so its gap with that may be too wide.", "Without spin–orbit coupling, a wide gap in r²SCAN of an oxide of Bi is typically within about 10% of the measured edge of absorption."]}, "run_times": {"this_property": ["r²SCAN+SOC single point with band energies (68 atoms, 10 k-points, with a search for the band edges over many further k-points): 5.7 min on 16 vCPUs (Intel Xeon)."]}}